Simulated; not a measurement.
{"formula": "BiCrGeO5", "space_group": "P-1", "property": "Bader charges", "method": {"name": "r²SCAN+U (U = 1 eV on Cr), with Bader's analysis of the density", "program": "our DFT code", "known_error": "In our tests on over 100 crystals, our DFT code's and VASP's mean charges of an element differed by 0.01 e in the median, and by about 0.3 e at most, in perchlorates, where our DFT code's match a calculation with all the electrons."}, "notes": ["Sites are numbered by element in the order of the structure's list, and are given only where an element's atoms differ by 0.05 e or more.", "A Bader charge is not an oxidation state: in a salt it's usually smaller, and in an alloy it also counts how the atoms share the space.", "Our own script averages the atoms' charges, and gives any maximum of the density on a bond between two like atoms of a non-metal or metalloid to those atoms.", "The values leave out spin–orbit coupling.", "The remaining notes are on the crystal's structure and ground state.", "In our tests on oxides, the gap in r²SCAN with a U missed measured ones by 0.5 eV on average, and was about as often too wide as too narrow.", "With spin–orbit coupling a gap in r²SCAN+U is usually too narrow, so it needn't be nearer the real one than the gap without.", "r²SCAN+U can choose the wrong magnetic order, or give one to a crystal that really has none."], "caution": "The crystal's structure or ground state is in some doubt; see the notes after the results.", "values": {"mean_charges_e": {"Bi": 2.0, "Cr": 1.92, "Ge": 2.44, "O": -1.27}, "charges_of_unlike_sites_e": {"O1": -1.23, "O2": -1.29, "O3": -1.28, "O4": -1.28, "O5": -1.29}, "mean_basin_volumes_Å3": {"Bi": 17.6, "Cr": 7.7, "Ge": 7.7, "O": 12.8}}, "structure": {"cell": {"a": 5.44, "b": 5.747, "c": 7.147, "alpha": 108.28, "beta": 99.91, "gamma": 106.9}, "sites": [["Bi", "2i", 0.3249, 0.6924, 0.2238], ["Cr", "1a", 0, 0, 0], ["Cr", "1b", 0, 0, 0.5], ["Ge", "2i", 0.3132, 0.6661, 0.7212], ["O", "2i", 0.0445, 0.8888, 0.2288], ["O", "2i", 0.0555, 0.6666, 0.8439], ["O", "2i", 0.2803, 0.3498, 0.5671], ["O", "2i", 0.2982, 0.8575, 0.5674], ["O", "2i", 0.3928, 0.2127, 0.0775]], "relaxed_in": "r²SCAN+U (U = 1 eV on Cr)", "starting_structure": "a calculated one from the Alexandria database"}, "ground_state": {"method": "r²SCAN+U", "program": "our DFT code", "energy_above_hull_meV_per_atom": 33, "magnetic_order": "antiferromagnetic"}, "notes_on_the_results": {"notes": ["The remaining notes are on the crystal's structure and ground state.", "The crystal's relaxation began in space group C2/c with 16 atoms in the primitive cell, and didn't keep that symmetry.", "The ground state's band edges weren't searched for again with spin–orbit coupling, so its gap with that may be too wide."]}, "run_times": {"this_property": ["Our DFT code, r²SCAN+U single point with Bader charges (32 atoms, 120 k-points, spin-polarised): 68 s on 16 vCPUs (AMD EPYC)."]}}